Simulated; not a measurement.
{"formula": "SrCaAuP", "space_group": "F-43m", "property": "elastic stiffness", "method": {"name": "r²SCAN, from the stresses under strains of about 1% with the atoms relaxed, at 0 K", "program": "dft", "known_error": "In our tests of r²SCAN on semiconductors and insulators without moments, the bulk modulus was typically 6% from the measured one (167 crystals), and the shear modulus 4%, mostly too high (57)."}, "notes": ["The constants are the independent ones, in Voigt's notation.", "The first three moduli are a polycrystal's, as Hill's means of Reuss's and Voigt's bounds, and they give the sound speeds and the Debye temperature. The hydrostatic bulk modulus is a single crystal's, in the limit of zero pressure. The minimum conductivity is Cahill's estimate of what vibrations alone would carry in the same solid fully disordered, at high temperature, and isn't the crystal's.", "An elastically stable crystal can still have unstable vibrations.", "The values leave out spin–orbit coupling."], "values": {"bulk_modulus_GPa": 53.5, "shear_modulus_GPa": 26.9, "young_modulus_GPa": 69.1, "poisson_ratio": 0.28, "elastically_stable": true, "elastic_constants_GPa": {"C11": 122, "C12": 19.4, "C44": 17.0}, "density_g_per_cm3": 6.0, "hydrostatic_bulk_modulus_GPa": 53.5, "bulk_modulus_bounds_GPa": [53.5, 53.5], "shear_modulus_bounds_GPa": [23.1, 30.6], "universal_anisotropy_index": 1.6, "bulk_over_shear_modulus": 1.99, "young_moduli_along_x_y_z_GPa": [116, 116, 116], "linear_compressibilities_along_x_y_z_per_TPa": [6.23, 6.23, 6.23], "longitudinal_sound_speed_km_per_s": 3.86, "transverse_sound_speed_km_per_s": 2.12, "mean_sound_speed_km_per_s": 2.36, "debye_temperature_K": 242, "minimum_lattice_thermal_conductivity_W_per_m_K": 0.53}, "structure": {"cell": {"a": 7.328}, "sites": [["Sr", "4a", 0, 0, 0], ["Ca", "4b", 0.5, 0.5, 0.5], ["Au", "4c", 0.25, 0.25, 0.25], ["P", "4d", 0.75, 0.75, 0.75]], "relaxed_in": "r²SCAN", "starting_structure": "a calculated one from the Alexandria database"}, "ground_state": {"method": "r²SCAN", "program": "dft", "energy_above_hull_meV_per_atom": 124, "magnetic_order": "none"}, "notes_on_the_results": {"notes": ["The remaining notes are on the crystal's structure and ground state.", "At its size, the gap in r²SCAN is typically 20 to 40% too narrow, by our tests, and can be under half the real one."]}, "run_times": {"this_property": ["r²SCAN relaxation in a fixed cell for the elastic constants, 2 runs (4 atoms, 8×8×8 k-mesh, 4 steps): 21 s each on 4 vCPUs (AMD EPYC)."]}}